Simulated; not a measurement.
{"formula": "HfBi", "space_group": "Pmmn", "property": "plasma frequency and Fermi velocity", "method": {"name": "r²SCAN+rVV10", "program": "The DFT code and BoltzTraP2 26.3.1", "known_error": "In our tests on 28 metals, its plasma frequencies missed the measured ones by 13% in the median and were mostly too high, most of all in the magnets Fe and FeSn, at 1.7 and 2.6 times the measured."}, "notes": ["BoltzTraP2 interpolated the bands from 318 irreducible k-points. The sums over the Fermi surface are at 300 K, without spin–orbit coupling. The plasma frequency is Drude's, unscreened. All electrons are taken to have one mean free path λ, which isn't calculated. Correlations that make electrons heavier are left out."], "structure": {"origin_choice": 2, "cell": {"a": 3.41, "b": 4.008, "c": 7.862}, "sites": [["Hf", "2a", 0.25, 0.25, 0.1072], ["Bi", "2a", 0.25, 0.25, 0.6979]], "relaxed_in": "r²SCAN+rVV10", "starting_structure": "a calculated one from the Alexandria database"}, "values": {"plasma_frequency_eV": 4.7, "rms_fermi_velocity_1e5_m_per_s": 7.77, "resistivity_times_mean_free_path_1e-16_ohm_m2": 17.7, "lowest_plasma_frequency_eV": 2.17, "highest_plasma_frequency_eV": 6.94, "resistivity_times_mean_free_path_along_best_axis_1e-16_ohm_m2": 8.55, "resistivity_times_mean_free_path_along_worst_axis_1e-16_ohm_m2": 71.1}, "ground_state": {"method": "r²SCAN+rVV10", "program": "dft", "energy_above_hull_meV_per_atom": 30, "magnetic_order": "none"}, "notes_on_the_results": {"notes": ["The plasma frequency is 6.94 eV along a, 3.66 along b and 2.17 along c, with a root mean square of 4.70. On their own k-mesh, these sums have 0.38 states per eV and atom at the Fermi level.", "The resistivity times λ is 8.55 × 10⁻¹⁶ Ω m² along a, 26.1 along b and 71.1 along c, with a harmonic mean of 17.7.", "The remaining notes are on the crystal's structure and ground state.", "The crystal lies 30 meV per atom above another structure of this formula, one from the Materials Project in space group Cmcm."]}, "run_times": {"this_property": ["r²SCAN+rVV10 single point with band energies (4 atoms, 432 k-points, bands at 132 k-points): 15 s on 4 vCPUs (AMD EPYC).", "r²SCAN+rVV10 single point with band energies, 2 runs (4 atoms, 432 k-points): 7 s (bands at 318 k-points) and 9 s (bands at 320 k-points) on 16 vCPUs (AMD EPYC).", "BoltzTraP2, band interpolation and Boltzmann transport, 2 runs (4 atoms, 4 bands): 4 s (132 irreducible k-points) and 5 s (318 irreducible k-points) on 4 vCPUs (AMD EPYC).", "Together these used 5.9 vCPU-minutes."]}}